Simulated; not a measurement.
{"formula": "K3NaOs2O9", "space_group": "P6_3/mmc", "property": "band gap", "method": {"name": "HSE06, without phonons or spin–orbit coupling", "program": "dft", "known_error": "In our one test on a magnet of a 4d or 5d metal HSE06's gap was about 2 eV wider than the measured one, and in 44 magnetic insulators of 3d metals it missed by 0.7 eV on average."}, "notes": ["Whether the gap is direct is judged in the zone of the magnetic cell, which is twice as large as the crystal's primitive cell and folds its bands.", "HSE06 with spin–orbit coupling isn't set up here for magnets.", "Spin–orbit coupling, which is left out, may change this gap.", "An atomic sphere holds only a third to three quarters of a 4d or 5d ion's spin.", "The remaining notes are on the crystal's structure and ground state.", "Without a U, r²SCAN can turn an insulating oxide or halide with moments into a metal.", "The magnetic orders were compared without spin–orbit coupling, which is strong on Os, and can change which is lowest.", "r²SCAN can give a metal moments that are too large, or that the real one lacks, and can choose the wrong order."], "caution": "Some of these results are doubtful; see the notes after them.", "structure": {"cell": {"a": 5.971, "c": 14.316}, "sites": [["K", "2b", 0, 0, 0.25], ["K", "4f", "1/3", "2/3", 0.1061], ["Na", "2a", 0, 0, 0], ["Os", "4f", "1/3", "2/3", 0.6496], ["O", "6h", 0.531, 0.062, 0.25], ["O", "12k", 0.1814, 0.3628, 0.5912]], "relaxed_in": "r²SCAN", "starting_structure": "a measured one from the Crystallography Open Database"}, "values": {"band_gap_eV": 0.56, "gap_type": "indirect, but nearly direct", "least_direct_gap_eV": 0.58, "band_gap_with_spin_orbit_eV": null, "sizes_of_the_largest_moments_within_atomic_spheres_μB": {"Os": 0.36, "O": 0.15}}, "ground_state": {"method": "r²SCAN", "program": "dft", "energy_above_hull_meV_per_atom": 0, "band_gap_eV": 0.0, "band_gap_with_spin_orbit_eV": 0.0, "magnetic_order": "antiferromagnetic", "kind_of_order_is_decided_in_this_method": false}, "notes_on_the_results": {"notes": ["HSE06 can hold up moments and open a false gap in a compound of a 4d or 5d metal that is really a metal, as many ruthenates and molybdates are.", "The structure was relaxed as a metal's, since r²SCAN leaves it no gap.", "The remaining notes are on the crystal's structure and ground state.", "The magnetic order is undecided, since the lowest states are too close to rank with confidence.", "In its magnetic order, a distortion strains the crystal by up to 0.5% and shifts atoms by up to 0.09 Å, which is averaged out in the structure that is given.", "Spin–orbit coupling takes the ground state's density of states at the Fermi level from 0.13 to 0.21 per eV per atom."]}, "run_times": {"this_property": ["HSE06 single point with band energies, 3 runs (60 atoms, 8 k-points, spin-polarised): from 2.3 min (bands at 4 k-points) to 3.0 min (bands at 9 k-points) on 32 vCPUs (AMD EPYC), summing to 8.2 min.", "PBEsol+U single point, 4 runs (60 atoms, 4 k-points, spin-polarised): 21 to 35 s each on 4 vCPUs (AMD EPYC), summing to 1.8 min.", "PBEsol+U search for the lowest filling of the orbitals (60 atoms, 4 k-points, spin-polarised, light settings): 2.6 min on 16 vCPUs (AMD EPYC).", "Together these used 5.2 vCPU-hours."]}}